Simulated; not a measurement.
{"fragment": "SiI2", "formula": "SiI2", "face": "Mo₃Si(110)", "about": "Part of a network of reactions for the thermal atomic layer deposition of Mo3Si on itself. The slab was cut from the crystal at rev-vdW-DF2's lattice (a = 4.891 Å), and is 6.7 Å thick, with its lowest 44% of atoms held and Si outermost. In rev-vdW-DF2 it had the lowest surface energy of 15 endings of 5 low-index faces that aren't polar, each in its smallest cell, at chemical potentials midway between those of the film's equilibria with its two neighbouring solids. In rev-vdW-DF2's tests of this slab with Cl, CO and an adatom, a finer k-mesh than the energies' moved an energy of adsorption by up to 0.008 eV (0.5%), a wider cell (where the site was the same) by 0.005 eV (0.3%), and more held layers by 0.05 eV (3.1%), where the percentages are of those energies' mean size.", "method": "Plane-wave PAW DFT. rev-vdW-DF2 made the structures and vibrations, from starts that learned potentials proposed, and r²SCAN+rVV10, optB88-vdW and RPBE are single points on those structures. optB88-vdW is close kin to rev-vdW-DF2, so their agreement shows little, and RPBE has no dispersion, so it binds large fragments too weakly. A star marks what is adsorbed. Each fragment is alone in its cell on a clean face, where a film that grows is crowded and rough. Energies are electronic, with no zero-point energy unless they say so. The slab is Mo48Si24, with its lowest 32 atoms held, in a cell of 1.35 nm² by 22.5 Å, with a dipole correction. Its k-mesh is 2×2 shifted for structures and 3×3 shifted for energies, which are extrapolated from a Gaussian smearing of 0.2 eV. Each energy had a search for lower electronic states. rev-vdW-DF2's also tested for a magnet, and the other methods have spin only where it found one. Free molecules and solids were relaxed in rev-vdW-DF2 too, in cells and meshes of their own, and each method has one cutoff for them and the slab. Atoms count as bonded within 1.22 times the sum of their covalent radii plus 0.1 Å, and hollows of different stacking aren't told apart. Wavenumbers are with the slab held still, so by the reduced mass the stretch of a bond to one of its atoms is too low, by up to about half where that atom is much the lighter.", "search": "The learned potential PET-MAD relaxed 112 starts, which were made by docking it at random sites. It then tried 64 changes to the lowest. Another learned potential relaxed 144 more starts. DFT relaxed 5 of the proposed structures.", "known_errors": ["Against 9 binding energies of H, O and small molecules on Ru, Rh and Ir, derived from measurements, the mean absolute error was 0.33 eV (29% of the mean size) in rev-vdW-DF2, 0.49 (43%) in r²SCAN+rVV10, 0.33 (29%) in optB88-vdW and 0.29 (25%) in RPBE. In rev-vdW-DF2, all of them were too strong. RPBE's error is mostly that of NH₃ and two alkanes, which it binds too weakly or not at all. In rev-vdW-DF2, 7 differences between them of over 0.2 eV (0.61 on average) were 25% off, and 100% had the right sign. So rev-vdW-DF2 missed our pass mark (0.2 eV and 25%, with differences under 50% off and 85% right in sign). Trends between faces are barely tested. No measured case had a halogen, a precursor or a large ligand, or was on Mo or a compound.", "A random 75 early fragments were searched again, about three times as hard and from another seed. In rev-vdW-DF2 that found a state over 0.1 eV lower (3% of a mean formation energy) in 6 of them, by at most 0.8 eV. The larger ones among them had had about 50 to 65 starts on PET-MAD, where later ones have 112."], "first_starts_that_became_something_else_on_PET-MAD": {"SiI* + I*": 24, "2 I* + Si*": 10}, "adsorption_energy_eV": {"reaction": "SiI2(g) → SiI2*", "rev-vdW-DF2": -2.97, "r²SCAN+rVV10": -3.07, "optB88-vdW": -2.9, "RPBE": -1.82, "range": "1.25 eV, 46% of their mean size (0.17 eV without RPBE)", "signs": "agree"}, "formation_energy_eV": {"reaction": "2 HI(g) + SiH4(g) → SiI2* + 3 H2(g)", "rev-vdW-DF2": -3.05, "r²SCAN+rVV10": -2.89, "optB88-vdW": -3.02, "RPBE": -1.84, "range": "1.21 eV, 45% of their mean size (0.16 eV without RPBE)", "signs": "agree"}, "desorption": {"about": "Whole, by detailed balance with an ideal gas, assuming that every collision sticks with no barrier, on 15 sites a nm². It may react sooner. The adsorbate's atoms vibrate harmonically on a rigid slab, with imaginary modes and those under 50 cm⁻¹ raised to that, which understates the entropy of what is loosely bound.", "°C": [200, 300, 400], "rev-vdW-DF2_zero_point_change_on_adsorbing_eV": 0.02, "free_energy_of_adsorption_at_10_Pa_eV": {"rev-vdW-DF2": [-1.63, -1.36, -1.1], "r²SCAN+rVV10": [-1.73, -1.47, -1.21], "optB88-vdW": [-1.56, -1.29, -1.03], "RPBE": [-0.47, -0.21, 0.05]}, "log10_rate_constant_per_s": {"rev-vdW-DF2": [-13.6, -8.3, -4.6], "r²SCAN+rVV10": [-14.8, -9.3, -5.4], "optB88-vdW": [-12.9, -7.7, -4.1], "RPBE": [-1.4, 1.8, 4.0], "range": [13.4, 11.1, 9.4], "range_without_RPBE": [1.9, 1.6, 1.3]}}, "in_rev-vdW-DF2": {"bonded": "I to 1 Mo (×2); Si to 1 Mo and 1 Si", "bonds_to_the_slab_Å": {"I1–Mo(s)": [2.88], "Si2–Si(s)": [2.33], "Si2–Mo(s)": [2.56], "I3–Mo(s)": [2.88]}, "own_bonds_Å": {"I1–Si2": 2.86, "Si2–I3": 2.86}, "bader_charge_e": -0.41, "bader_charges_e": {"I1": -0.34, "Si2": 0.27, "I3": -0.34}, "work_function_eV": {"clean": 4.7, "with_it": 4.88}, "d_band_centre_of_the_bonded_atoms_when_clean_eV": -0.28, "largest_move_of_a_slab_atom_Å": 0.15, "wavenumbers_cm-1": "43 44 50 53 93 105 145 213 290", "poses_and_their_eV_above_it_on_the_structures_mesh": [["I to 1 Mo (×2); Si to 1 Mo and 1 Si", 0.0], ["I to 1 Mo and 1 Si (×2); Si to 1 Mo and 2 Si", 0.17], ["I to 1 Mo; Si to 1 Mo and 1 Si", 0.19]], "structure_Å": "I1 0.00 0.00 2.37; Si2 -2.70 0.66 1.70; I3 -4.22 2.98 2.37; Mo(s) -0.23 -0.11 -0.49; Mo(s) -3.43 -0.38 -0.52; Si(s) -1.79 1.94 -0.02; Mo(s) -4.24 2.73 -0.49"}, "doubts": ["Some of these results are doubtful; see the notes after them."], "notes_on_the_results": {"doubts": ["In DFT 1 of its 5 starts didn't stay whole, and the lowest of those became 2 I* + Si*, so this minimum may be a high and short-lived one, whose energy is no guide to how strongly the face binds it."]}, "run_times": ["a search for a fragment's poses with the learned potential PET-MAD (75 atoms): 483 s on 16 vCPUs (AMD EPYC).", "relaxations with a learned potential, and not DFT (75 atoms): 14 s on one shared H100.", "rev-vdW-DF2 relaxation of a slab, 6 runs (72 to 75 atoms): 31 to 192 s each on 16 vCPUs (AMD EPYC).", "rev-vdW-DF2 single point on a slab, with a search for lower electronic states, 3 runs (72 to 75 atoms): 19 to 404 s each on 16 vCPUs (AMD EPYC).", "r²SCAN+rVV10 single point on a slab, with a search for lower electronic states, 2 runs (72 to 75 atoms): 95 to 153 s each on 16 vCPUs (AMD EPYC).", "optB88-vdW single point on a slab, with a search for lower electronic states, 2 runs (72 to 75 atoms): 30 to 64 s each on 16 vCPUs (AMD EPYC).", "RPBE single point on a slab, with a search for lower electronic states, 2 runs (72 to 75 atoms): 39 to 56 s each on 16 vCPUs (AMD EPYC).", "rev-vdW-DF2 force constants of an adsorbate by finite differences in the DFT code (75 atoms): 254 s on 16 vCPUs (AMD EPYC)."]}